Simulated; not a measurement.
{"formula": "ZrFeIrGa", "space_group": "F-43m", "property": "magnetic ground state among collinear orders", "method": {"name": "r²SCAN", "program": "dft", "known_error": "On metals of V to Ni other than oxides and halides in our tests, it told rightly whether a magnet has a net moment or is an antiferromagnet in 82 of 96, made strong magnets' net moments 14% too large on average, and gave moments to 13 of 22 that have no magnetic order. Its competing phases and elements may have used any of our builds. Put on one zero, their energies agreed within 0.13 meV per atom in nine of ten, but about one magnetic run in fifty ended in another state."}, "notes": ["The moments are spins alone, and a site's is that within a sphere whose radius is about 0.4 of its atom's shortest bond.", "The values with spin–orbit coupling rest on a further run, with no atom moved and the spins started along c. All the others leave it out.", "r²SCAN puts the magnetic metals Cr, Fe and Co too low in energy beside many of their compounds, so one that has been made can seem unstable, most of all where that element is among its competing phases.", "Plain r²SCAN's moments in the antiferromagnetic metals that we tested were about right where the measured ones are large, but 1 to 2 μB too high where those are about 2 μB or less. Plain r²SCAN also gives moments, small or large, to many metals that have no magnetic order."], "caution": "Some of these results are doubtful; see the notes after them.", "structure": {"cell": {"a": 6.265}, "sites": [["Zr", "4a", 0, 0, 0], ["Fe", "4c", 0.25, 0.25, 0.25], ["Ir", "4d", 0.75, 0.75, 0.75], ["Ga", "4b", 0.5, 0.5, 0.5]], "relaxed_in": "r²SCAN", "starting_structure": "a calculated one from the Open Quantum Materials Database"}, "values": {"magnetic_order": "antiferromagnetic", "kind_of_order_is_decided_in_this_method": true, "net_moment_μB_per_formula_unit": 0.0, "site_moments_μB": {"Fe": [2.59, -2.59], "Ir": [0.11, -0.11]}, "with_spin_orbit": {"sizes_of_spin_moments_μB": {"Fe": 2.59}}, "without_it_on_the_same_k_points": {"sizes_of_spin_moments_μB": {"Fe": 2.59}}}, "ground_state": {"method": "r²SCAN", "program": "dft", "energy_above_hull_meV_per_atom": 196}, "notes_on_the_results": {"notes": ["Spins are opposed in 2/3 of the Fe–Fe pairs at 4.43 Å and in none at 6.26 Å. The spins form alternating (100) layers, 3.1 Å apart.", "This is the lowest state found from five collinear starts. With the two compared states relaxed and with the full k-points, this state lies 204 meV per Fe below parallel spins.", "In its magnetic order, a distortion strains the crystal by up to 1.5%, which is averaged out in the structure that is given."]}}